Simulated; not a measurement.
{"formula": "Ir2Zn6Ga", "space_group": "C2/m", "property": "relaxed structure and formation energy", "method": {"name": "r²SCAN", "program": "our DFT code", "known_error": "On alloys and other crystals with few anions or none in our tests, it missed measured formation enthalpies by 0.05 eV per atom and volumes by 1.5% on average. Its competing phases and elements may have used any of our builds. Put on one zero, their energies agreed within 0.13 meV per atom in nine of ten, but about one magnetic run in fifty ended in another state."}, "notes": ["A learned potential took the relaxation's first steps, and DFT finished it. No distortion of lower symmetry was looked for, except any that an order of spins or orbitals brings, so the crystal may be unstable against one.", "The values with spin–orbit coupling rest on a further run, with no atom moved. All the others leave it out. In our tests on six compounds, our DFT code and VASP differed by 0.01 eV per atom on average in the coupling's effect on the formation energy.", "The hull is built from a list of measured and predicted phases of these elements, in the same method. Most of those were relaxed by a learned potential and then loosely by DFT, which in a few left the potential's cell as it was.", "In our tests the cohesive energies of 22 transition metals missed by 0.4 eV per atom on average, and a compound carries its elements' errors in proportion.", "The states at the Fermi level are averaged over about 0.1 eV.", "A label such as Zn1 counts that element's sites, in the structure's order.", "The formation energy is relative to fcc Ir, hcp Zn and α-Ga.", "Our list of phases has no other structure of this formula, so none was compared."], "values": {"formation_energy_eV_per_atom": -0.21, "energy_above_hull_meV_per_atom": 87, "cohesive_energy_eV_per_atom": 3.09, "band_gap_eV": 0.0, "states_at_fermi_level_per_eV_per_atom": 0.3, "unenhanced_sommerfeld_coefficient_mJ_per_K2_per_mol_of_atoms": 0.72, "density_g_per_cm3": 11.27, "volume_Å3_per_atom": 13.85, "magnetic_order": "none", "formation_energy_with_spin_orbit_eV_per_atom": -0.199, "band_gap_with_spin_orbit_eV": 0.0, "states_at_fermi_level_with_spin_orbit_per_eV_per_atom": 0.31, "dimensions_of_bonding": 3, "is_polar": false, "nearest_neighbours_Å": {"Zn–Zn": 2.52, "Ir–Ga": 2.53}, "neighbours": {"Ir": "2 Ga at 2.53 Å, 9 Zn at 2.65 to 2.76 Å and 1 Ir at 2.99 Å", "Zn1": "7 Zn at 2.52 to 2.76 Å, 4 Ir (2 at 2.69 and 2 at 2.75 Å) and 1 Ga at 2.74 Å [cuboctahedron]", "Zn2": "8 Zn at 2.55 to 2.76 Å, 3 Ir (1 at 2.72 and 2 at 2.76 Å) and 1 Ga at 2.76 Å [cuboctahedron]", "Zn3": "8 Zn at 2.63 to 2.72 Å, 2 Ir at 2.65 and 2.69 Å and 2 Ga at 2.82 Å [cuboctahedron]", "Ga": "4 Ir at 2.53 Å and 8 Zn (2 at 2.74, 2 at 2.76 and 4 at 2.82 Å) [cuboctahedron]"}, "shortest_distances_of_other_pairs_Å": {"Ga–Ga": 3.79}, "lowest_mixture_of_other_formulas": [{"formula": "IrZn4", "space_group": "C2/c", "share_of_atoms": 0.417, "formation_energy_eV_per_atom": -0.25, "structure_is_by_analogy": true}, {"formula": "Ir3Zn10", "space_group": "Cm", "share_of_atoms": 0.361, "formation_energy_eV_per_atom": -0.266, "structure_is_by_analogy": true}, {"formula": "IrZnGa2", "space_group": "P4_2/mnm", "share_of_atoms": 0.222, "formation_energy_eV_per_atom": -0.432, "structure_is_from": "our own calculations"}], "energy_above_that_mixture_meV_per_atom": 87}, "structure": {"cell": {"a": 11.973, "b": 3.792, "c": 5.858, "beta": 110.37}, "sites": [["Ir", "4i", 0.4466, 0, 0.6957], ["Zn", "4i", 0.1046, 0, 0.6524], ["Zn", "4i", 0.2268, 0, 0.3444], ["Zn", "4i", 0.326, 0, 0.9989], ["Ga", "2a", 0, 0, 0]], "relaxed_in": "r²SCAN", "before_relaxation": {"source": "a calculated one from the Alexandria database", "space_group": "C2/m", "cell": {"a": 12.183, "b": 3.817, "c": 5.956, "beta": 110.45}, "sites": [["Ir", "4i", 0.4451, 0, 0.6932], ["Zn", "4i", 0.1035, 0, 0.6527], ["Zn", "4i", 0.2259, 0, 0.3455], ["Zn", "4i", 0.3274, 0, 0.9998], ["Ga", "2a", 0, 0, 0]]}}, "notes_on_the_results": {"notes": ["No lower state came from starting with parallel or opposed spins."]}, "run_times": {"relaxation_and_ground_state": ["The learned potential PET-MAD, first guess at the structure, which DFT may not use (9 atoms): 13 s on 4 vCPUs (AMD EPYC).", "Our DFT code, r²SCAN single point, 4 runs (9 atoms): from 7 s (270 k-points, light settings) to 19 s (288 k-points, light settings) on 4 vCPUs, summing to 58 s.", "Our DFT code, r²SCAN single point, 9 runs: from 5 s (9 atoms, 270 k-points, spin-polarised, light settings) to 29 s (18 atoms, 144 k-points, spin-polarised, light settings) on 16 vCPUs, summing to 1.7 min.", "Our DFT code, r²SCAN relaxation, 2 runs (9 atoms): 10 s (360 k-points, 5 steps) and 13 s (784 k-points, 4 steps) on 16 vCPUs (AMD EPYC).", "Our DFT code, r²SCAN single point with band energies (9 atoms, 432 k-points, bands at 483 k-points): 11 s on 16 vCPUs (AMD EPYC).", "Our DFT code, r²SCAN single point with density of states (9 atoms, 240 k-points, 1,920-point k-mesh for the density of states): 14 s on 16 vCPUs (Intel Xeon).", "Our DFT code, r²SCAN+SOC single point with density of states (9 atoms, 240 k-points, 1,920-point k-mesh for the density of states): 43 s on 16 vCPUs (AMD EPYC).", "Together these used 56 vCPU-minutes."]}}